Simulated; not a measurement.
{"material": "amorphous SiO₂/largely crystalline HfO₂ with an oxide layer of 50% Ge and 50% La, at 3.6×10¹⁴ cations/cm²", "family": "thinner and thicker dipole layers between amorphous silica and largely crystalline hafnia", "design": {"dopant": "La", "codopant": "Ge", "share": 50, "cations": 4}, "added_cations_1e14_per_cm2": {"Ge": 1.81, "La": 1.81}, "method": "Learned potentials made this structure. NEP89 quenched the two films, and PET-MAD relaxed them, and then, with every mass set to 25 u, melted the middle of the stack at 5000 K, held it at 3200 K for 4.5 ps, cooled it to 1400 K in 9 ps and then to 100 K, and relaxed it. r²SCAN at 500 eV (PAW, Γ point, dipole correction) then relaxed it for up to 12 steps, towards 0.12 eV/Å. Atoms tagged 0 stayed where the potentials put them, and those tagged 2 moved as one body. The undoped stacks' and crystalline oxides' values were calculated beforehand in the DFT code, with the same PAW files. A threshold shift is the vacuum step of a blank, which is the same stack with a layer of HfO₂, less this stack's. The blank's layer has as many cations as this one. What HSE06 adds to the blank is taken from a blank with eight. No cell was tested for whether bonds still join the silica to the hafnia.", "check_against_measurements": "At this dose the method failed its check. With La, Al and Y, mean shifts from the blank were 0.165 V off, where predicting no shift gives 0.166, though the three came out in the measured order. From the stack with no layer, which wasn't the check's zero, they were 0.05 V off. The measured values were interpolated or scaled from other doses, and the other elements and quantities are unchecked at this one. No measured shift was compared for Ge. Measured with La alone, in other stacks: −55 mV for each 10¹⁴/cm² (Suarez-Segovia et al., IEEE Electron Device Letters), and −0.35 V from a cap of unknown dose (Sato et al., VLSI Symposium 2008).", "limits": "There is no silicon channel, gate metal or fixed charge, and the layer was put at the interface by hand. The potentials have no explicit long-range electrostatics. PET-MAD's energies favour large dipoles more than r²SCAN's do, so it probably exaggerates differences between layers. The slab's free faces can set its gap. The melt's height is fixed by an assumed volume for each oxide, which the added thickness mostly repeats.", "note": "This is one small glass. Its step scatters from glass to glass by 0.6 to 1.2 V, depending on the layer, so only the mean of many is a prediction. A state's shares are as the DFT code divides it among the atoms, and another division would give other shares.", "zero_of_the_shifts": "The blank only adds HfO₂ to HfO₂, which should shift nothing, yet its vacuum step lies 0.21 ± 0.05 V from that of the stack with no layer, for an unknown cause. So the zero of these shifts is unsure by about that much, and those from the blank were mostly more negative than the measured ones.", "threshold_shift_of_all_cells_V": {"mean": -0.225, "standard_error": 0.069, "cells": 127, "mean_from_the_stack_with_no_layer": -0.007}, "r2SCAN": {"vacuum_step_hafnia_less_silica_eV": -0.942, "slab_gap_eV": 4.344, "highest_filled_state_shares": {"Si": 0.01, "O": 0.95, "Hf": 0.04, "La": 0.01, "Ge": 0.0}, "lowest_empty_state_shares": {"Si": 0.01, "O": 0.4, "Hf": 0.53, "La": 0.06, "Ge": 0.01}, "threshold_shift_V": -0.46, "largest_force_left_eV_per_angstrom": 0.092, "dopants": {"Ge": {"effective_coordination_number": 3.93, "oxygen_bond_angstrom": 1.76, "share_of_its_oxygens_on_Si": 0.62, "share_of_its_oxygens_on_Hf": 0.38}, "La": {"effective_coordination_number": 5.44, "oxygen_bond_angstrom": 2.432, "share_of_its_oxygens_on_Si": 0.36, "share_of_its_oxygens_on_Hf": 0.82}}, "Si_O_Si_bridges": 42, "oxygens_on_one_Si": 12, "O_O_bonds": 0}, "structure_from_the_learned_potentials": {"cell_angstrom": [10.5, 10.5, 28.0], "elements": "Si O O Si Si Si Si O O Si Si O Si O O O O O O Si O O Si O O O O Si O Si O Si O O O O O O Si O O O Si O Si O Si Si O Si O Si Si O O Si O O O O O O O Si O Si O O O O O O O O O Hf Hf Hf O O O Hf O Hf O Hf O Hf Hf Hf O O O Hf O O Hf Hf O O Hf Hf O O O Hf O O Hf O O Hf O O O O O Hf Hf O O Hf O O Hf O O Hf Hf O O O O O O O O O O O Hf O O O O La O O La O O Ge Ge O O", "tags": "00011000001101010111011001100101111101110100111110001101111001001010101012121222221222212211211211212121112211121121212211221222211121121121112211111111111", "positions_angstrom": [[0.76, 0.581, 5.97], [4.452, 4.374, 8.135], [8.65, 3.185, 6.858], [3.799, 2.371, 11.223], [6.045, 4.106, 12.319], [4.683, 7.5, 6.669], [5.706, 1.906, 6.062], [0.191, 9.733, 6.676], [2.17, 0.05, 5.317], [8.631, 1.666, 6.269], [6.874, 6.524, 10.705], [5.913, 5.325, 11.225], [9.533, 9.768, 7.819], [6.179, 1.625, 15.382], [4.379, 6.017, 6.056], [10.076, 2.379, 12.652], [1.183, 1.844, 6.895], [0.208, 7.001, 13.722], [5.211, 2.666, 12.034], [0.359, 8.412, 10.199], [5.341, 3.475, 5.797], [5.528, 9.936, 9.382], [5.243, 9.506, 13.476], [3.704, 10.429, 7.572], [3.813, 7.754, 8.025], [2.485, 10.473, 16.639], [10.384, 6.86, 9.886], [9.352, 4.511, 7.462], [2.787, 3.875, 6.159], [9.247, 3.828, 12.718], [4.206, 8.718, 5.678], [7.224, 0.458, 14.982], [0.266, 8.804, 11.768], [7.456, 9.982, 16.282], [8.672, 1.133, 14.709], [10.15, 9.606, 9.33], [7.197, 1.58, 5.519], [6.627, 8.078, 11.144], [3.195, 4.396, 9.212], [8.353, 6.076, 11.105], [8.646, 0.603, 7.512], [3.468, 3.86, 10.694], [1.56, 3.396, 7.106], [2.054, 3.38, 8.651], [3.112, 7.438, 9.411], [5.212, 4.664, 13.601], [9.663, 5.458, 10.332], [0.486, 8.508, 13.367], [4.231, 7.775, 10.514], [7.62, 7.162, 7.818], [9.89, 1.242, 5.276], [4.726, 0.668, 8.602], [5.325, 8.958, 10.68], [3.423, 7.891, 15.866], [8.622, 8.436, 7.814], [9.996, 0.288, 15.056], [6.873, 6.59, 9.109], [4.011, 1.442, 9.888], [2.641, 1.934, 12.35], [9.582, 4.357, 9.058], [0.354, 4.46, 6.827], [1.889, 8.428, 9.691], [4.675, 0.869, 5.342], [4.265, 4.461, 6.511], [9.872, 9.37, 14.276], [3.661, 10.243, 5.947], [2.641, 5.896, 9.412], [8.454, 5.859, 7.233], [10.188, 4.573, 11.566], [5.608, 1.663, 7.679], [7.626, 3.655, 12.376], [6.298, 7.531, 6.93], [5.187, 10.357, 17.35], [6.739, 1.566, 22.722], [10.218, 8.52, 19.002], [5.301, 1.565, 21.196], [6.328, 1.717, 17.467], [0.057, 5.06, 21.192], [6.414, 10.314, 20.909], [9.184, 5.059, 22.66], [3.888, 6.82, 20.716], [0.051, 1.564, 21.193], [5.28, 7.931, 13.821], [5.299, 8.566, 21.201], [3.886, 10.318, 20.713], [7.887, 10.313, 22.294], [9.146, 3.305, 20.708], [3.642, 6.895, 18.602], [7.889, 6.813, 22.294], [7.89, 3.31, 22.292], [5.101, 3.429, 17.07], [9.332, 4.52, 14.145], [3.928, 8.57, 22.674], [1.454, 4.732, 16.344], [10.416, 4.972, 19.124], [9.14, 6.815, 20.709], [3.608, 10.19, 18.6], [9.152, 10.255, 18.599], [1.487, 8.565, 22.721], [5.187, 6.84, 17.175], [2.637, 6.815, 22.298], [9.111, 3.352, 18.536], [6.422, 3.313, 20.9], [10.426, 1.501, 18.999], [2.549, 8.51, 18.612], [3.696, 3.364, 18.563], [1.173, 3.312, 20.901], [6.745, 5.061, 22.721], [6.394, 8.637, 17.52], [1.747, 3.632, 14.343], [3.279, 5.202, 15.466], [2.638, 3.313, 22.295], [2.584, 2.946, 16.777], [5.034, 8.514, 19.101], [1.166, 6.815, 20.908], [0.872, 1.112, 14.675], [1.164, 10.316, 20.907], [9.431, 6.654, 18.519], [2.634, 10.316, 22.298], [9.18, 8.565, 22.664], [6.565, 5.62, 15.505], [4.774, 6.419, 15.045], [3.93, 1.565, 22.67], [3.895, 3.311, 20.712], [6.513, 5.115, 17.48], [6.414, 6.816, 20.91], [1.493, 5.062, 22.721], [0.051, 8.566, 21.194], [5.306, 5.062, 21.197], [7.873, 7.086, 17.205], [7.98, 5.14, 18.842], [2.556, 5.192, 18.088], [9.136, 10.316, 20.707], [5.026, 5.046, 19.063], [5.083, 1.781, 19.066], [6.74, 8.564, 22.724], [2.563, 1.483, 18.8], [4.2, 10.316, 14.449], [1.487, 1.568, 22.722], [7.613, 9.091, 18.892], [1.191, 1.533, 17.318], [7.946, 1.435, 18.602], [3.933, 5.064, 22.666], [9.18, 1.56, 22.666], [7.612, 3.391, 17.141], [4.118, 2.959, 14.819], [10.16, 0.149, 16.695], [4.868, 9.861, 11.939], [8.85, 6.525, 14.947], [1.9, 9.14, 13.851], [0.07, 3.246, 17.017], [1.157, 2.346, 13.368], [2.903, 9.411, 15.274], [10.472, 6.12, 16.719], [6.727, 10.117, 13.71]]}, "structure_after_r2SCAN": {"cell_angstrom": [10.5, 10.5, 28.0], "elements": "Si O O Si Si Si Si O O Si Si O Si O O O O O O Si O O Si O O O O Si O Si O Si O O O O O O Si O O O Si O Si O Si Si O Si O Si Si O O Si O O O O O O O Si O Si O O O O O O O O O Hf Hf Hf O O O Hf O Hf O Hf O Hf Hf Hf O O O Hf O O Hf Hf O O Hf Hf O O O Hf O O Hf O O Hf O O O O O Hf Hf O O Hf O O Hf O O Hf Hf O O O O O O O O O O O Hf O O O O La O O La O O Ge Ge O O", "tags": "00011000001101010111011001100101111101110100111110001101111001001010101012121222221222212211211211212121112211121121212211221222211121121121112211111111111", "positions_angstrom": [[0.76, 0.581, 5.97], [4.452, 4.374, 8.135], [8.65, 3.185, 6.858], [4.065, 2.38, 11.214], [6.49, 3.976, 12.206], [4.683, 7.5, 6.669], [5.706, 1.906, 6.062], [0.191, 9.733, 6.676], [2.17, 0.05, 5.317], [8.631, 1.666, 6.269], [7.05, 6.495, 10.687], [6.17, 5.249, 11.229], [9.533, 9.768, 7.819], [6.877, 1.284, 15.34], [4.379, 6.017, 6.056], [10.59, 2.358, 12.591], [1.183, 1.844, 6.895], [0.858, 6.819, 13.474], [5.564, 2.633, 11.842], [0.484, 8.437, 10.163], [5.341, 3.475, 5.797], [5.561, 9.909, 9.308], [5.776, 9.328, 13.332], [3.704, 10.429, 7.572], [3.813, 7.754, 8.025], [3.163, 10.179, 16.553], [10.505, 6.889, 9.82], [9.352, 4.511, 7.462], [2.787, 3.875, 6.159], [9.654, 3.736, 12.594], [4.206, 8.718, 5.678], [7.817, 0.091, 14.758], [0.562, 8.81, 11.745], [7.989, 9.316, 15.758], [9.279, 0.795, 14.643], [10.19, 9.599, 9.319], [7.197, 1.58, 5.519], [6.781, 8.066, 11.017], [3.217, 4.372, 9.231], [8.544, 6.106, 11.104], [8.646, 0.603, 7.512], [3.603, 3.83, 10.688], [1.56, 3.396, 7.106], [2.054, 3.38, 8.651], [3.179, 7.415, 9.43], [5.849, 4.436, 13.619], [9.818, 5.477, 10.288], [1.09, 8.358, 13.24], [4.334, 7.738, 10.502], [7.62, 7.162, 7.818], [9.89, 1.242, 5.276], [4.726, 0.668, 8.602], [5.444, 8.919, 10.6], [4.002, 7.593, 15.669], [8.622, 8.436, 7.814], [10.64, 0.051, 15.052], [6.932, 6.506, 9.096], [4.083, 1.422, 9.897], [3.08, 1.923, 12.455], [9.582, 4.357, 9.058], [0.354, 4.46, 6.827], [1.997, 8.466, 9.625], [4.675, 0.869, 5.342], [4.265, 4.461, 6.511], [10.583, 9.092, 14.355], [3.661, 10.243, 5.947], [2.687, 5.88, 9.469], [8.454, 5.859, 7.233], [10.477, 4.58, 11.44], [5.608, 1.663, 7.679], [8.056, 3.503, 12.164], [6.298, 7.531, 6.93], [6.024, 10.129, 17.313], [7.652, 1.308, 22.673], [11.064, 8.253, 18.959], [6.214, 1.307, 21.147], [7.152, 1.542, 17.382], [0.969, 4.802, 21.143], [7.326, 10.056, 20.86], [10.097, 4.801, 22.611], [4.8, 6.562, 20.667], [0.964, 1.306, 21.144], [5.873, 7.75, 13.667], [6.211, 8.308, 21.152], [4.798, 10.06, 20.664], [8.799, 10.055, 22.245], [10.058, 3.047, 20.659], [4.489, 6.62, 18.598], [8.802, 6.554, 22.245], [8.802, 3.052, 22.243], [5.895, 3.195, 16.981], [9.697, 4.413, 14.017], [4.841, 8.312, 22.625], [2.226, 4.506, 16.375], [11.29, 4.725, 19.063], [10.052, 6.557, 20.66], [4.469, 9.918, 18.562], [10.047, 10.013, 18.605], [2.4, 8.307, 22.672], [5.888, 6.635, 17.077], [3.549, 6.557, 22.249], [9.928, 3.098, 18.478], [7.335, 3.055, 20.852], [11.31, 1.253, 18.976], [3.414, 8.247, 18.559], [4.547, 3.11, 18.517], [2.086, 3.054, 20.852], [7.658, 4.803, 22.672], [7.171, 8.37, 17.375], [2.204, 3.567, 14.449], [4.048, 4.917, 15.471], [3.551, 3.054, 22.246], [3.377, 2.684, 16.731], [5.905, 8.246, 19.056], [2.078, 6.556, 20.859], [1.438, 0.972, 14.631], [2.076, 10.058, 20.858], [10.27, 6.382, 18.478], [3.547, 10.058, 22.249], [10.093, 8.306, 22.615], [7.307, 5.539, 15.424], [5.457, 6.213, 14.954], [4.842, 1.307, 22.621], [4.807, 3.053, 20.663], [7.354, 4.93, 17.399], [7.327, 6.557, 20.861], [2.405, 4.804, 22.672], [0.963, 8.307, 21.145], [6.218, 4.804, 21.148], [8.629, 6.777, 17.253], [8.834, 4.858, 18.804], [3.416, 4.909, 18.116], [10.048, 10.057, 20.658], [5.924, 4.809, 19.003], [5.981, 1.567, 19.018], [7.653, 8.306, 22.675], [3.443, 1.214, 18.722], [4.846, 10.098, 14.444], [2.4, 1.31, 22.673], [8.443, 8.974, 18.648], [2.01, 1.272, 17.274], [8.822, 1.207, 18.447], [4.846, 4.805, 22.617], [10.092, 1.301, 22.618], [8.415, 3.201, 17.058], [4.784, 2.693, 14.79], [10.852, -0.068, 16.671], [5.116, 9.78, 11.914], [9.588, 6.432, 14.896], [2.532, 8.987, 13.672], [0.866, 2.987, 16.995], [1.599, 2.317, 13.443], [3.522, 9.144, 15.146], [11.245, 5.907, 16.65], [7.24, 10.044, 13.358]]}, "run_times": ["melt and quench of 2 cells with the learned potential PET-MAD, 64 runs (155 atoms): 2,180 to 5,433 s each on 4 vCPUs (AMD EPYC, Intel Xeon).", "r²SCAN relaxation, 128 runs (155 atoms): 104 to 811 s each on 16 vCPUs (AMD EPYC, Intel Xeon).", "HSE06 single point, 4 runs (155 atoms): 494 to 588 s each on 16 vCPUs (AMD EPYC)."]}